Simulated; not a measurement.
{"formula": "TbNi4As2", "space_group": "P4_2/mnm", "property": "Bader charges", "method": {"name": "r²SCAN, with Bader's analysis of the density", "program": "our DFT code", "known_error": "In our tests on ten compounds of lanthanides with 4f in the core, our DFT code's charge on the lanthanide was 0.03 to 0.08 e higher than VASP's, and no other element's differed by more."}, "notes": ["A Bader charge is not an oxidation state: in a salt it's usually smaller, and in an alloy it also counts how the atoms share the space.", "Our own script averages the atoms' charges, and gives any maximum of the density on a bond between two like atoms of a non-metal or metalloid to those atoms.", "Electrons between the atoms, as in an electride, count as an atom's unless the density has a maximum there.", "The remaining notes are on the crystal's structure and ground state.", "Tb is calculated as trivalent, with its 4f electrons held in the core, so their moment and levels are left out. Its PAW file is pslibrary's, regenerated with an added f projector that was set by agreement with VASP."], "structure": {"cell": {"a": 7.218, "c": 3.733}, "sites": [["Tb", "2a", 0, 0, 0], ["Ni", "8i", 0.1534, 0.5875, 0], ["As", "4f", 0.2814, 0.2814, 0]], "relaxed_in": "r²SCAN", "starting_structure": "a calculated one from the Materials Project"}, "values": {"mean_charges_e": {"Tb": 1.6, "Ni": -0.04, "As": -0.71}, "mean_basin_volumes_Å3": {"Tb": 15.4, "Ni": 11.9, "As": 17.2}}, "ground_state": {"method": "r²SCAN", "program": "our DFT code", "energy_above_hull_meV_per_atom": 9, "magnetic_order_without_4f_moments": "none"}, "run_times": {"this_property": ["Our DFT code, r²SCAN single point with Bader charges (14 atoms, 448 k-points): 61 s on 4 vCPUs (AMD EPYC)."]}}